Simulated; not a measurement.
{"formula": "YCoZn11", "space_group": "C2/m", "property": "Bader charges", "method": {"name": "r²SCAN, with Bader's analysis of the density", "program": "our DFT code", "known_error": "In our tests on over 100 crystals, our DFT code's and VASP's mean charges of an element differed by 0.01 e in the median, and by about 0.3 e at most, in perchlorates, where our DFT code's match a calculation with all the electrons."}, "notes": ["Sites are numbered by element in the order of the structure's list, and are given only where an element's atoms differ by 0.05 e or more.", "A Bader charge is not an oxidation state: in a salt it's usually smaller, and in an alloy it also counts how the atoms share the space.", "Our own script averages the atoms' charges, and gives any maximum of the density on a bond between two like atoms of a non-metal or metalloid to those atoms.", "Electrons between the atoms, as in an electride, count as an atom's unless the density has a maximum there.", "The remaining notes are on the crystal's structure and ground state.", "r²SCAN puts the magnetic metals Cr, Fe and Co too low in energy beside many of their compounds, so one that has been made can seem unstable, most of all where that element is among its competing phases.", "r²SCAN can give a metal moments that are too large, or that the real one lacks, and can choose the wrong order."], "values": {"mean_charges_e": {"Y": 1.64, "Co": -0.31, "Zn": -0.12}, "charges_of_unlike_sites_e": {"Zn1": -0.1, "Zn2": -0.18, "Zn3": -0.16, "Zn4": -0.05}, "mean_basin_volumes_Å3": {"Y": 15.8, "Co": 13.6, "Zn": 14.8}}, "structure": {"cell": {"a": 5.016, "b": 12.417, "c": 6.653, "beta": 111.97}, "sites": [["Y", "2a", 0, 0, 0], ["Co", "2c", 0, 0, 0.5], ["Zn", "2d", 0, 0.5, 0.5], ["Zn", "4e", 0.25, 0.25, 0], ["Zn", "8j", 0.1184, 0.3915, 0.2225], ["Zn", "8j", 0.1626, 0.1735, 0.3578]], "relaxed_in": "r²SCAN", "starting_structure": "a calculated one from the Alexandria database"}, "ground_state": {"method": "r²SCAN", "program": "our DFT code", "energy_above_hull_meV_per_atom": 31, "magnetic_order": "antiferromagnetic"}, "run_times": {"this_property": ["Our DFT code, r²SCAN single point with Bader charges (26 atoms, 240 k-points, spin-polarised): 3.1 min on 16 vCPUs (AMD EPYC)."]}}